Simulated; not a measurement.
{"formula": "SrNi2Zn", "space_group": "R-3m", "property": "electric field gradients and quadrupole couplings", "method": {"name": "r²SCAN", "program": "our DFT code", "known_error": "In our tests on 74 crystals, 83 quadrupole couplings of various elements lay typically 10% from the measured ones, and within 25% four times in five, though small ones can be far off."}, "notes": ["The gradients are for atoms at rest. Vzz is the tensor's principal value of largest size. A coupling is the size of eQVzz/h, for the isotope's tabulated quadrupole moment Q (Stone, IAEA, INDC(NDS)-0833, 2021).", "The gradient at Ni is less sure than the known error says. In our repeats of gradients over 0.3 × 10²¹ V/m² that passed our other checks, our DFT code's and VASP's sizes differed by over a quarter at 17 of 48 sites of Ni and 12 of 44 of Ir, against 4% of all others."], "caution": "Some of these results are doubtful; see the notes after them.", "values": {"sites": {"Sr": {"Vzz_1e21_V_per_m2": -9.38, "asymmetry": 0.0, "isotope": "87Sr", "quadrupole_coupling_size_MHz": 69.2, "highest_NQR_line_MHz": 11.5}, "Ni": {"Vzz_1e21_V_per_m2": 2.94, "asymmetry": 0.0, "isotope": "61Ni", "quadrupole_coupling_size_MHz": 11.5, "highest_NQR_line_MHz": 5.75}, "Zn": {"Vzz_1e21_V_per_m2": 8.39, "asymmetry": 0.0, "Vzz_axis": "along c", "isotope": "67Zn", "quadrupole_coupling_size_MHz": 24.8, "highest_NQR_line_MHz": 7.43}}}, "structure": {"cell": {"a": 4.143, "c": 15.549}, "sites": [["Sr", "3a", 0, 0, 0], ["Ni", "6c", 0, 0, 0.1839], ["Zn", "3b", 0, 0, 0.5]], "relaxed_in": "r²SCAN", "starting_structure": "a calculated one from the Open Quantum Materials Database"}, "ground_state": {"method": "r²SCAN", "program": "our DFT code", "energy_above_hull_meV_per_atom": 0, "magnetic_order": "none"}, "notes_on_the_results": {"notes": ["At Sr and Ni, a coarser mesh of k-points may change the gradient by up to a quarter, or by 0.04 × 10²¹ V/m² where it is small."]}, "run_times": {"this_property": ["Our DFT code, r²SCAN single point with electric field gradients (4 atoms, 15,680 k-points): 30 s on 16 vCPUs (AMD EPYC).", "Our DFT code, r²SCAN single point with electric field gradients (4 atoms, 5,600 k-points): 33 s on 4 vCPUs (AMD EPYC).", "Together these used 10 vCPU-minutes."]}}